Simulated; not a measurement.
{"formula": "Rb3PrPm2Te6", "space_group": "C2/m", "property": "refractive index and optical absorption", "method": {"name": "r²SCAN+rVV10 by independent particles, moved to HSE06's gap, without excitons, local fields, phonons or spin–orbit coupling", "program": "our DFT code", "known_error": "We have no test with 4f electrons held in the core, and in our tests on 54 other crystals with direct gaps over 1.2 eV, it missed the refractive index measured below the gap by 3% on average."}, "notes": ["If p, d or f levels of Te form a band edge, spin–orbit coupling mixes them, which can brighten a weak or forbidden transition, though not one that parity forbids, and can shrink the spread between polarisations. The 4f electrons of Pr and Pm are held in the core, so every transition from or to them is missing, and the real crystal can absorb light below these onsets.", "The onsets share the error of HSE06's gap. In our tests on six semiconductors with 4f electrons in the core, HSE06's gap was narrower than the measured one, mostly an edge of absorption, by 0.35 eV on average and by up to 0.6.", "Coordinates of k are in the reciprocal axes of the conventional cell.", "The remaining notes are on the crystal's structure and ground state.", "Pr and Pm are calculated as trivalent, with their 4f electrons held in the core, so those moments and levels are left out. Their PAW files are pslibrary's, regenerated with an added f projector that was set by agreement with VASP.", "The gap in r²SCAN+rVV10 is typically 20 to 30% too narrow, by our tests.", "With spin–orbit coupling a gap in r²SCAN+rVV10 is usually too narrow, so it needn't be nearer the real one than the gap without.", "The ground state's values with spin–orbit coupling are our DFT code's without it, plus the changes that VASP finds in r²SCAN, since our DFT code can't add it with our PAW files that hold 4f electrons in the core."], "caution": "Some of these results are doubtful; see the notes after them.", "values": {"refractive_index_at_long_wavelengths": 2.48, "electronic_permittivity": 6.16, "refractive_index_at_589_nm": 2.82, "refractive_index_at_589_nm_by_polarisation": {"perpendicular to the ab plane": 2.6, "along b": 2.92, "along a": 2.92}, "birefringence_at_long_wavelengths": 0.169, "birefringence_at_589_nm": 0.32, "abbe_number": null, "onset_of_direct_absorption_at_1_per_μm_eV": 2.65, "onset_above_band_gap_eV": 0.74, "onset_of_direct_absorption_at_10_per_μm_eV": 2.78, "direct_absorption_at_589_nm_per_μm": 0, "efficiency_of_an_ideal_solar_cell_0.5_μm_thick_by_direct_absorption_percent": 6.6}, "structure": {"cell": {"a": 7.968, "b": 13.801, "c": 8.857, "beta": 107.45}, "sites": [["Rb", "2a", 0, 0, 0], ["Rb", "4g", 0, 0.3344, 0], ["Pr", "2d", 0, 0.5, 0.5], ["Pm", "4h", 0, 0.1668, 0.5], ["Te", "4i", 0.2324, 0, 0.7075], ["Te", "8j", 0.2377, 0.3317, 0.708]], "relaxed_in": "r²SCAN+rVV10", "starting_structure": "a calculated one from the Alexandria database"}, "ground_state": {"method": "r²SCAN+rVV10", "program": "our DFT code", "energy_above_hull_meV_per_atom": 0, "magnetic_order_without_4f_moments": "none"}, "notes_on_the_results": {"notes": ["Every transition is moved up by 0.41 eV, which makes the least direct gap 2.47 eV, as in HSE06. The band gap in HSE06 is 1.91 eV, and without phonons nothing is absorbed between the two.", "The transition across r²SCAN+rVV10's least direct gap, at a point near k = (0, 0.85, 0), is forbidden or nearly so: its Kane energy 2|p|²/m is under 0.01 eV. The first transition at that point whose mean Kane energy is 1 eV or more lies 0.35 eV higher.", "Some polarisation reaches 1 per μm at 2.64 eV, and at 2.75 eV all of them do, a spread of 0.11 eV. The first polarisation lies along a and the last perpendicular to the ab plane, 89° apart.", "Up to 9 eV, the mean ε₂, smoothed by 0.1 eV, has peaks of 11 at 3.1 eV and 8.7 at 5.7 eV.", "The mean index rises by 0.4918 from 656 to 486 nm, for an Abbe number of 3.7, which doesn't count, since the crystal absorbs at or near those wavelengths.", "Sunlight (AM1.5G) offers 16.8 mA/cm² above the band gap of 1.91 eV, of which a film 500 nm thick on a mirror, with no reflection at its front, absorbs 4.6 by direct transitions. With only the radiative loss of a perfect absorber with that gap, a film's efficiency would be 6.6%. With so indirect a gap a real film also absorbs with a phonon's help, as silicon does, and could be far more efficient.", "Spin–orbit coupling, which is left out, narrows the least direct gap by an estimated 0.12 eV, and may move the onsets by as much.", "The remaining notes are on the crystal's structure and ground state.", "The ground state's band edges weren't searched for again with spin–orbit coupling, so its gap with that may be too wide."]}, "run_times": {"this_property": ["Our DFT code, HSE06 single point with band energies (12 atoms, 3×3×3 k-mesh, bands at 8 k-points): 4.7 min on 16 vCPUs (Intel Xeon).", "Our DFT code, r²SCAN+rVV10 single point with independent-particle optics (12 atoms, 36 k-points, 171 bands, k·p interpolation between the k-points): 2.6 min on 4 vCPUs (Intel Xeon).", "Our DFT code, r²SCAN+rVV10 single point with independent-particle optics (12 atoms, 36 k-points, 1 k-point for the optics, 41 empty bands): 63 s on 4 vCPUs (Intel Xeon).", "Together these used 89 vCPU-minutes."]}}